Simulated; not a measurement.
{"formula": "MgHgCd2S4", "space_group": "I-42m", "property": "Seebeck coefficient against doping and temperature", "of": {"carriers": "holes"}, "method": {"name": "Boltzmann equation at a constant relaxation time, on HSE06's bands with spin–orbit coupling, as our own script fitted them to its levels and r²SCAN's", "program": "The DFT code and BoltzTraP2 26.3.1"}, "notes": ["BoltzTraP2 interpolated the bands from 141 k-points that symmetry leaves distinct, and misses further points near the edges by about 2 meV.", "Each mass is that of one parabolic band with as many holes and the same conductivity or Seebeck coefficient.", "The values without an axis are for grains of all orientations side by side.", "While one sign of carrier conducts, the coefficient depends on how the relaxation time changes with energy, and not on its length. The second set of values has scattering in proportion to the density of states, which in doped crystals missed measurements by more, nearly always falling short, and sometimes had the wrong sign.", "Doping only moves the Fermi level in the static crystal's bands, which is crude at 10²¹ per cm³. Phonon drag and polarons are left out, and whether the crystal can be so doped or so heated isn't calculated.", "The remaining notes are on the crystal's structure and ground state.", "The gap in r²SCAN+rVV10 is typically 20 to 30% too narrow, by our tests."], "caution": "Some of these results are doubtful; see the notes after them.", "structure": {"cell": {"a": 5.8, "c": 11.644}, "sites": [["Mg", "2a", 0, 0, 0], ["Hg", "2b", 0, 0, 0.5], ["Cd", "4d", 0, 0.5, 0.25], ["S", "8i", 0.2409, 0.2409, 0.1227]], "relaxed_in": "r²SCAN+rVV10", "starting_structure": "a calculated one from the Alexandria database"}, "values": {"net_doping_per_cm3": [1e+18, 1e+19, 1e+20, 1e+21], "seebeck_coefficient_microvolt_per_K": {"300 K": [591, 395, 215, 76], "600 K": [701, 503, 309, 135], "900 K": [756, 558, 361, 175]}, "seebeck_coefficient_with_scattering_by_density_of_states_microvolt_per_K": {"300 K": [483, 291, 136, 47], "600 K": [620, 423, 236, 88], "900 K": [686, 488, 294, 122]}, "seebeck_coefficient_by_axis_microvolt_per_K": {"a": {"300 K": [594, 398, 217, 76], "600 K": [702, 504, 309, 134], "900 K": [755, 557, 360, 173]}, "c": {"300 K": [584, 389, 212, 76], "600 K": [700, 502, 308, 136], "900 K": [758, 560, 363, 178]}}, "conductivity_over_relaxation_time_1e18_per_ohm_m_s": {"300 K": [0.028, 0.28, 2.7, 26], "600 K": [0.027, 0.27, 2.6, 26], "900 K": [0.025, 0.25, 2.5, 24]}, "conductivity_over_relaxation_time_by_axis_1e18_per_ohm_m_s": {"a": {"300 K": [0.027, 0.27, 2.7, 26], "600 K": [0.026, 0.26, 2.6, 25], "900 K": [0.025, 0.25, 2.5, 24]}, "c": {"300 K": [0.03, 0.3, 2.8, 27], "600 K": [0.027, 0.27, 2.7, 26], "900 K": [0.026, 0.26, 2.6, 25]}}, "fermi_level_below_the_valence_band_top_eV": {"300 K": [-0.1, -0.04, 0.03, 0.16], "600 K": [-0.27, -0.15, -0.03, 0.14], "900 K": [-0.47, -0.29, -0.11, 0.11]}, "conductivity_mass_in_electron_masses": {"300 K": [1.0, 1.0, 1.0, 1.1], "600 K": [1.1, 1.1, 1.1, 1.1], "900 K": [1.1, 1.1, 1.1, 1.2]}, "seebeck_mass_in_electron_masses": {"300 K": [2.1, 2.2, 2.4, 2.6], "600 K": [2.5, 2.5, 2.5, 2.6], "900 K": [2.5, 2.6, 2.6, 2.6]}, "highest_power_factor_over_relaxation_time_1e10_W_per_m_K2_s": {"300 K": 17, "600 K": 46, "900 K": 74}, "doping_at_that_power_factor_per_cm3": {"300 K": 4e+20, "600 K": 1e+21, "900 K": 1e+21}, "seebeck_coefficient_at_that_power_factor_microvolt_per_K": {"300 K": 119, "600 K": 137, "900 K": 175}, "gap_of_these_bands_eV": 2.21}, "ground_state": {"method": "r²SCAN+rVV10", "program": "dft", "energy_above_hull_meV_per_atom": 29, "magnetic_order": "none"}, "notes_on_the_results": {"notes": ["The bands are r²SCAN's, corrected by a fit to HSE06's own levels at 53 k-points. Near the edges the fit misses a point that is left out of it by about 4 meV, on average.", "The bands have a gap of 2.21 eV, against a gap of 1.64 eV in r²SCAN with spin–orbit coupling.", "Within 0.3 eV of their top, the valence bands have maxima at Γ (one valley), at Γ (one valley, 0.02 eV lower) and at Γ (one valley, 0.06 eV lower).", "The highest power factor is sought among the dopings of 10¹⁷ to 10²¹ per cm³ that give the coefficient the carriers' own sign, and leave the Fermi level within 0.5 eV of the gap. At 900 K it is still rising at one of those limits."], "on_the_method": {"known_error": "In our only tests with gaps over 1 eV in r²SCAN, on three oxides and TiCoSb, whose gaps reach 2.2 eV, it fell short of all 14 measured coefficients, typically by a third."}}, "run_times": {"this_property": ["r²SCAN single point, 2 runs (8 atoms): 6 s (75 k-points) and 14 s (200 k-points) on 4 vCPUs (Intel Xeon 6975P-C).", "r²SCAN single point with band energies, 2 runs (8 atoms, 75 k-points): 8 s (bands at 3 k-points) and 12 s (bands at 49 k-points) on 4 vCPUs.", "r²SCAN+SOC single point with band energies, 3 runs (8 atoms, 75 k-points): from 9 s (bands at 27 k-points) to 18 s (bands at 87 k-points) on 16 vCPUs (AMD EPYC), summing to 38 s.", "r²SCAN+SOC single point with band energies, 3 runs (8 atoms, 75 k-points): from 15 s (bands at 5 k-points) to 27 s (bands at 7 k-points) on 4 vCPUs, summing to 64 s.", "Gaussian-process model of a hybrid's correction to the bands, 3 runs: 1 to 2 s each on 4 vCPUs (Intel Xeon), summing to 4 s.", "HSE06+SOC single point with band energies, 2 runs (8 atoms, 16 k-points, light settings): 2.3 min (bands at 20 k-points) and 3.0 min (bands at 28 k-points) on 16 vCPUs (AMD EPYC).", "BoltzTraP2, band interpolation and Boltzmann transport (8 atoms, 14 bands, 141 irreducible k-points): 9 s on 4 vCPUs (Intel Xeon).", "BoltzTraP2, band interpolation and search for valleys (8 atoms, 14 bands, 141 irreducible k-points): 8 s on 4 vCPUs (Intel Xeon).", "Together these used 1.7 vCPU-hours."]}}